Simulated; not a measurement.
{"formula": "CrCoIr2", "space_group": "Cmcm", "property": "plasma frequency and Fermi velocity", "method": {"name": "r²SCAN", "program": "The DFT code and BoltzTraP2 26.3.1", "known_error": "In our tests on 28 metals, its plasma frequencies missed the measured ones by 13% in the median and were mostly too high, most of all in the magnets Fe and FeSn, at 1.7 and 2.6 times the measured."}, "notes": ["BoltzTraP2 interpolated the bands from 315 irreducible k-points. The sums over the Fermi surface are at 300 K, without spin–orbit coupling. The plasma frequency is Drude's, unscreened. All electrons are taken to have one mean free path λ, which isn't calculated. Correlations that make electrons heavier are left out.", "These are the figures of the magnetic order that is given, and can change much with that order.", "The remaining notes are on the crystal's structure and ground state.", "r²SCAN puts the magnetic metals Cr, Fe and Co too low in energy beside many of their compounds, so one that has been made can seem unstable, most of all where that element is among its competing phases.", "r²SCAN can give a metal moments that are too large, or that the real one lacks, and can choose the wrong order."], "values": {"plasma_frequency_eV": 4.65, "rms_fermi_velocity_1e5_m_per_s": 4.16, "resistivity_times_mean_free_path_1e-16_ohm_m2": 10.3, "lowest_plasma_frequency_eV": 4.33, "highest_plasma_frequency_eV": 4.97, "resistivity_times_mean_free_path_along_best_axis_1e-16_ohm_m2": 8.84, "resistivity_times_mean_free_path_along_worst_axis_1e-16_ohm_m2": 12.1, "spin_polarisation_of_current_percent": -27}, "structure": {"cell": {"a": 5.457, "b": 9.062, "c": 4.238}, "sites": [["Cr", "4c", 0, 0.1609, 0.25], ["Co", "4c", 0, 0.6651, 0.25], ["Ir", "8g", 0.2455, 0.4087, 0.25]], "relaxed_in": "r²SCAN", "starting_structure": "a calculated one from the Open Quantum Materials Database"}, "ground_state": {"method": "r²SCAN", "program": "dft", "energy_above_hull_meV_per_atom": 49, "magnetic_order": "ferrimagnetic"}, "notes_on_the_results": {"notes": ["The plasma frequency is 4.97 eV along c, 4.61 along a and 4.33 along b, with a root mean square of 4.65.", "The resistivity times λ is 8.84 × 10⁻¹⁶ Ω m² along c, 10.3 along a and 12.1 along b, with a harmonic mean of 10.3.", "The mean plasma frequency is 2.81 eV for the majority spin and 3.70 eV for the minority spin, which add in squares. In these sums the two spins have 0.21 and 0.41 states per eV and atom, with root-mean-square velocities of 4.30 and 4.09 × 10⁵ m/s. With one relaxation time, the current's spin polarisation is 27%, in favour of the minority spin."]}, "run_times": {"this_property": ["r²SCAN single point with band energies, 3 runs (8 atoms, 864 k-points, spin-polarised): from 21 s (bands at 135 k-points) to 28 s (bands at 320 k-points) on 16 vCPUs (AMD EPYC), summing to 71 s.", "BoltzTraP2, band interpolation and Boltzmann transport, 2 runs (8 atoms): 10 s (18 bands, 135 irreducible k-points) and 12 s (17 bands, 315 irreducible k-points) on 4 vCPUs (AMD EPYC).", "Together these used 20 vCPU-minutes."]}}